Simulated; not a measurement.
{"fragment": "Si", "formula": "Si", "covered_by": "O*, 18 in the cell, or 14.5 a nm²", "face": "tetragonal MoSi₂(112)", "about": "Part of a network of reactions for the thermal atomic layer deposition of MoSi2 on itself. The slab was cut from the crystal at rev-vdW-DF2's lattice (a = 3.215, c = 7.867 Å), and is 8.3 Å thick, with its lowest 57% of atoms held and Si outermost. In rev-vdW-DF2 it had the lowest surface energy of 19 endings of 9 low-index faces that aren't polar, each in its smallest cell, at chemical potentials midway between those of the film's equilibria with its two neighbouring solids. In rev-vdW-DF2's tests of this slab with Cl, CO and an adatom, a finer k-mesh than the energies' moved an energy of adsorption by up to 0.02 eV (1.8%), a wider cell (where the site was the same) by 0.03 eV (2.3%), and more held layers by 0.09 eV (7.4%), where the percentages are of those energies' mean size. Its outer atoms shift off their symmetric places, in patterns that lie within 0.02 eV a cell of one another. The film is taken to be this form of the crystal, though it may grow in another, or be amorphous.", "method": "Plane-wave PAW DFT in our DFT code. rev-vdW-DF2 made the structures and vibrations, from starts that learned potentials proposed, and r²SCAN+rVV10, optB88-vdW and RPBE are single points on those structures. optB88-vdW is close kin to rev-vdW-DF2, so their agreement shows little. RPBE has no dispersion, so it binds large fragments too weakly, to the slab and to each other. A star marks what is adsorbed. Energies are electronic, with no zero-point energy unless they say so. PET-MAD ran with D3 dispersion. The slab is Mo24Si60, with its lowest 48 atoms held, in a cell of 1.24 nm² by 22.5 Å, with a dipole correction. Its k-mesh is 2×2 shifted for structures and 3×3 for energies, which are extrapolated from a Gaussian smearing of 0.2 eV. Each energy had a search for lower electronic states. rev-vdW-DF2's also tested for a magnet, and the other methods have spin only where it found one. In a bond or a structure the slab's atoms are marked (s) and the layer's (l), and z is from the slab's highest atom under the layer alone. Atoms count as bonded within 1.22 times the sum of their covalent radii plus 0.1 Å, and hollows of different stacking aren't told apart. Wavenumbers are with the slab held still, so by the reduced mass the stretch of a bond to one of its atoms is too low, by up to about half where that atom is much the lighter. The layer is held still too, so the stretch of a heavy atom's bond to one of its light atoms can be several times too low. The layer's copies are spectators, and whatever the equation names is added to them. Every structure has that same count, which stay whole on the slab but are arranged anew, and its energy is taken against the layer alone, as its own search arranged it, which needn't be the lowest way. What is added can squeeze the spectators into the rest of a small cell, which can cost more than on a wide face at this coverage. Only a metal atom that is added, bare or in a complex, may bond to spectators, and not if one of its ligands is their like. Any other bond to one counts as another species, and so as another step. Whether such a layer would form, or last at a process's temperature, isn't tested here.", "the_layer_alone_in_rev-vdW-DF2": {"copies_by_their_bonds": {"O to 2 Si": 11, "O to 1 Mo and 2 Si": 6, "O to 1 Mo and 1 Si": 1}, "it_rebuilds_the_face": "It moves atoms of the slab by up to about 1.6 Å."}, "known_errors": ["Against 9 binding energies of H, O and small molecules on Ru, Rh and Ir, derived from measurements, the mean absolute error was 0.33 eV (29% of the mean size) in rev-vdW-DF2, 0.49 (43%) in r²SCAN+rVV10, 0.33 (29%) in optB88-vdW and 0.29 (25%) in RPBE. In rev-vdW-DF2, all of them were too strong. RPBE's error is mostly that of NH₃ and two alkanes, which it binds too weakly or not at all. In rev-vdW-DF2, 7 differences between them of over 0.2 eV (0.61 on average) were 25% off, and 100% had the right sign. So rev-vdW-DF2 missed our pass mark (0.2 eV and 25%, with differences under 50% off and 85% right in sign). Trends between faces are barely tested. No measured case had a halogen, a precursor or a large ligand, or was on Mo or a compound.", "No measured case had B, Si, P, a bare cluster or a C–C scission, and the error in an energy of formation grows with each atom.", "That check is of clean faces. Among spectators only two values were checked, water's binding among O on Ru and CO's barrier to burning among O on Rh (with 0.44 of a layer, against the measured 0.5), and the mean absolute error was 0.18 eV (20% of the mean size) in rev-vdW-DF2, 0.33 (37%) in r²SCAN+rVV10, 0.18 (21%) in optB88-vdW and 0.27 (30%) in RPBE. These are too few for a pass.", "A lower arrangement may exist. A fragment that is no step's reactant has seldom had such a start.", "Of 161 random states and tops on covered faces, a search twice as long from another seed found one lower by over 0.1 eV for 29 (18%), by 1.12 eV at most, and only a higher one for 25. It found one for 1 of the 2 that had none.", "In 14 random cases with no spin in the narrower cells, VASP's r²SCAN+rVV10 gave the saddles' heights over their two ends within 0.008 eV of this program's on average (1.0% of their mean size), and 0.04 eV at worst."], "search": "The learned potential PET-MAD relaxed 56 starts, and then 32 changes to the lowest. Some were set aside, as it bonded to a spectator (23 starts); one of the slab's atoms left its site (8 starts). Another learned potential relaxed the lowest again. DFT relaxed 5 of the proposed structures. The given state is from one that was taken from the path of a step.", "reaction": "SiH4(g) → Si* + 2 H2(g)", "its_energy_eV": {"covered": {"rev-vdW-DF2": 0.86, "r²SCAN+rVV10": 0.84, "optB88-vdW": 1.01, "RPBE": 1.39, "range": "0.55 eV, 54% of their mean size (0.17 eV without RPBE)", "signs": "agree"}, "clean": {"rev-vdW-DF2": -0.19, "r²SCAN+rVV10": -0.07, "optB88-vdW": -0.02, "RPBE": 0.02}}, "rise_from_the_clean_face_eV": {"rev-vdW-DF2": 1.04, "r²SCAN+rVV10": 0.91, "optB88-vdW": 1.03, "RPBE": 1.37, "range": "0.46 eV, 42% of their mean size (0.13 eV without RPBE)", "signs": "agree"}, "in_rev-vdW-DF2": {"bonded": "Si to 3 Mo and 3 Si", "bonded_on_the_clean_face": "Si to 1 Mo and 4 Si", "bonds_to_the_slab_Å": {"Si1–Si(s)": [2.26, 2.38, 2.57], "Si1–Mo(s)": [2.41, 2.5, 2.87]}, "bader_charge_e": -0.07, "work_function_eV": {"the_layer_alone": 6.2, "with_it": 5.71}, "wavenumbers_cm-1": "184 327 444", "to_the_nearest_spectators_Å": ["Si1–O(l) 3.28", "Si1–O(l) 3.37", "Si1–O(l) 3.38"], "structure_Å": "Si1 0.00 0.00 -1.31; Mo(s) 0.42 0.37 -4.13; Si(s) -1.17 -1.26 -2.97; Mo(s) -1.94 1.07 -2.26; Mo(s) 1.23 -1.98 -2.19; Si(s) 2.24 0.28 -1.33; Si(s) -0.32 2.03 0.23; O(l) -1.72 2.69 -0.58; O(l) 1.05 2.98 -0.15; O(l) 2.99 0.55 0.16"}, "notes_on_the_results": {"doubts": ["Si*, with the layer, moves an atom of the slab by about 1.88 Å, so it doesn't simply lie on the face as that was cut."]}, "run_times": ["a search for a fragment's layers with the learned potential PET-MAD (105 atoms): 2,355 s on 16 vCPUs (AMD EPYC).", "anneals by molecular dynamics, and relaxations with a learned potential, and not DFT (102 atoms): 101 s on one shared H100.", "relaxations with a learned potential, and not DFT, 2 runs (102 to 103 atoms): 1 s each on one shared H100.", "rev-vdW-DF2 relaxation of a slab in our DFT code, 9 runs (102 to 103 atoms): 59 to 340 s each on 16 vCPUs (AMD EPYC, Intel Xeon).", "rev-vdW-DF2 single point on a slab in our DFT code, with a search for lower electronic states, 4 runs (102 to 103 atoms): 20 to 235 s each on 16 vCPUs (AMD EPYC).", "a search for a fragment's poses with the learned potential PET-MAD (85 atoms): 109 s on 16 vCPUs (AMD EPYC).", "a search for a fragment's poses among spectators with the learned potential PET-MAD (103 atoms): 413 s on 16 vCPUs (AMD EPYC).", "r²SCAN+rVV10 single point on a slab in our DFT code, with a search for lower electronic states, 2 runs (102 to 103 atoms): 100 to 393 s each on 16 vCPUs (AMD EPYC, Intel Xeon).", "optB88-vdW single point on a slab in our DFT code, with a search for lower electronic states, 2 runs (102 to 103 atoms): 55 to 81 s each on 16 vCPUs (Intel Xeon).", "RPBE single point on a slab in our DFT code, with a search for lower electronic states, 2 runs (102 to 103 atoms): 26 to 66 s each on 16 vCPUs (AMD EPYC, Intel Xeon).", "rev-vdW-DF2 force constants of an adsorbate by finite differences in our DFT code (103 atoms): 69 s on 16 vCPUs (AMD EPYC)."]}